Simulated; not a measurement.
{"formula": "ThPd6Hg", "space_group": "P4/mmm", "property": "plasma frequency and Fermi velocity", "method": {"name": "r²SCAN", "program": "The DFT code and BoltzTraP2 26.3.1", "known_error": "In our tests on 28 metals, its plasma frequencies missed the measured ones by 13% in the median and were mostly too high, most of all in the magnets Fe and FeSn, at 1.7 and 2.6 times the measured."}, "notes": ["BoltzTraP2 interpolated the bands from 918 irreducible k-points. The sums over the Fermi surface are at 300 K, without spin–orbit coupling. The plasma frequency is Drude's, unscreened. All electrons are taken to have one mean free path λ, which isn't calculated. Correlations that make electrons heavier are left out."], "values": {"plasma_frequency_eV": 3.96, "rms_fermi_velocity_1e5_m_per_s": 5.35, "resistivity_times_mean_free_path_1e-16_ohm_m2": 18.3, "lowest_plasma_frequency_eV": 3.22, "highest_plasma_frequency_eV": 4.28, "resistivity_times_mean_free_path_along_best_axis_1e-16_ohm_m2": 15.2, "resistivity_times_mean_free_path_along_worst_axis_1e-16_ohm_m2": 30.8}, "structure": {"cell": {"a": 4.144, "c": 8.068}, "sites": [["Th", "1a", 0, 0, 0], ["Pd", "1c", 0.5, 0.5, 0], ["Pd", "1d", 0.5, 0.5, 0.5], ["Pd", "4i", 0, 0.5, 0.2543], ["Hg", "1b", 0, 0, 0.5]], "relaxed_in": "r²SCAN", "starting_structure": "a calculated one from the Alexandria database"}, "ground_state": {"method": "r²SCAN", "program": "dft", "energy_above_hull_meV_per_atom": 0, "magnetic_order": "none"}, "notes_on_the_results": {"notes": ["The plasma frequency is 4.28 eV in the ab plane and 3.22 along c, with a root mean square of 3.96. On their own k-mesh, these sums have 0.36 states per eV and atom at the Fermi level.", "The resistivity times λ is 15.2 × 10⁻¹⁶ Ω m² in the ab plane and 30.8 along c, with a harmonic mean of 18.3."]}, "run_times": {"this_property": ["r²SCAN single point with band energies, 2 runs (8 atoms, 300 k-points): 30 s (bands at 65 k-points) and 30 s (bands at 147 k-points) on 4 vCPUs (Intel Xeon).", "r²SCAN single point with band energies, 5 runs (8 atoms, 300 k-points): from 15 s (bands at 354 k-points) to 25 s (bands at 918 k-points) on 16 vCPUs (Intel Xeon), summing to 1.8 min.", "BoltzTraP2, band interpolation and Boltzmann transport, 4 runs (8 atoms, 7 bands): from 5 s (65 irreducible k-points) to 10 s (918 irreducible k-points) on 4 vCPUs (AMD EPYC), summing to 26 s.", "Together these used 34 vCPU-minutes."]}}